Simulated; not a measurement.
{"formula": "SrAu3Ge2", "space_group": "C2/m", "property": "electric field gradients and quadrupole couplings", "method": {"name": "r²SCAN", "program": "dft", "known_error": "These runs use's own PAW data, which differ from the ground state's."}, "notes": ["The gradients are for atoms at rest. Vzz is the tensor's principal value of largest size. A coupling is the size of eQVzz/h, for the isotope's tabulated quadrupole moment Q (Stone, IAEA, INDC(NDS)-0833, 2021). A site's number counts its element's sites in the structure's order.", "Spin–orbit coupling is left out, which can move the gradients at and beside Au. In our tests it moved some heavy elements' by next to nothing, and Bi's in Bi₂Se₃ by over half."], "caution": "Some of these results are doubtful; see the notes after them.", "structure": {"cell": {"a": 16.701, "b": 4.47, "c": 7.543, "beta": 114.36}, "sites": [["Sr", "4i", 0.1521, 0, 0.0759], ["Au", "4i", 0.0444, 0, 0.3616], ["Au", "4i", 0.3184, 0, 0.5905], ["Au", "4i", 0.3803, 0, 0.2749], ["Ge", "4i", 0.1887, 0, 0.677], ["Ge", "4i", 0.489, 0, 0.8231]], "relaxed_in": "r²SCAN", "starting_structure": "a calculated one from the Alexandria database"}, "values": {"sites": {"Sr": {"Vzz_1e21_V_per_m2": 2.22, "asymmetry": 0.91, "isotope": "87Sr", "quadrupole_coupling_size_MHz": 16.4, "highest_NQR_line_MHz": 2.54}, "Au1": {"Vzz_1e21_V_per_m2": 11.2, "asymmetry": 0.1, "Vzz_axis": "at 77° to its shortest bond (to Ge)", "isotope": "197Au", "quadrupole_coupling_size_MHz": 148, "highest_NQR_line_MHz": 74.3}, "Au2": {"Vzz_1e21_V_per_m2": -12.7, "asymmetry": 0.23, "Vzz_axis": "towards a neighbouring Ge", "isotope": "197Au", "quadrupole_coupling_size_MHz": 168, "highest_NQR_line_MHz": 84.5}, "Au3": {"Vzz_1e21_V_per_m2": 20.9, "asymmetry": 0.66, "Vzz_axis": "at 84° to its shortest bond (to Ge)", "isotope": "197Au", "quadrupole_coupling_size_MHz": 277, "highest_NQR_line_MHz": 148}, "Ge1": {"Vzz_1e21_V_per_m2": -4.8, "asymmetry": 0.16, "isotope": "73Ge", "quadrupole_coupling_size_MHz": 22.8, "highest_NQR_line_MHz": 3.78}, "Ge2": {"Vzz_1e21_V_per_m2": 4.71, "asymmetry": 0.47, "isotope": "73Ge", "quadrupole_coupling_size_MHz": 22.3, "highest_NQR_line_MHz": 3.66}}}, "ground_state": {"method": "r²SCAN", "program": "dft", "energy_above_hull_meV_per_atom": 63, "magnetic_order": "none"}, "notes_on_the_results": {"notes": ["By Löwdin's projections in the DFT code, Au1's d orbitals hold 9.65 electrons, and dxy + dx²−y² − (dxz + dyz)/2 − dz² is −0.09, with z along the axis of Vzz; Au2's d orbitals hold 9.65 electrons, and dxy + dx²−y² − (dxz + dyz)/2 − dz² is +0.07, with z along the axis of Vzz; Au3's d orbitals hold 9.64 electrons, and dxy + dx²−y² − (dxz + dyz)/2 − dz² is −0.08, with z along the axis of Vzz. These counts move charge from anions to cations, so they compare only between sites with like neighbours, and to about 0.03 electron. A positive imbalance makes Vzz more positive, but uneven p orbitals, which aren't counted, often outweigh it.", "The gradient at Au1, Au2 and Au3 is less sure than the known error says. Those of linear gold(I) were 11 to 38% too small, and those of square-planar gold(III) up to 1.9 mm/s off, most of all where the measured one is near zero.", "At Sr, Ge1 and Ge2, a coarser mesh of k-points may change the gradient by up to a quarter, or by 0.04 × 10²¹ V/m² where it is small.", "Where the asymmetry is near 1, Vzz's sign and axis say little."]}, "run_times": {"this_property": ["r²SCAN single point with electric field gradients (12 atoms, 784 k-points): 26 s on 16 vCPUs (AMD EPYC).", "r²SCAN single point with electric field gradients on a coarser k-mesh as a check (12 atoms, 384 k-points): 37 s on 4 vCPUs (Intel Xeon).", "r²SCAN single point (12 atoms, 384 k-points): 42 s on 16 vCPUs (Intel Xeon).", "Together these used 21 vCPU-minutes."]}}